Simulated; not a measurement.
{"formula": "Pt2SbSe3", "space_group": "P-3m1", "property": "relaxed structure and formation energy", "method": {"name": "r²SCAN", "program": "our DFT code", "known_error": "On compounds other than oxides and halides in our tests, it missed measured formation enthalpies by 0.06 eV per atom and volumes by 1.6% on average. Its competing phases and elements may have used any of our builds. Put on one zero, their energies agreed within 0.13 meV per atom in nine of ten, but about one magnetic run in fifty ended in another state."}, "notes": ["A learned potential took the relaxation's first steps, and DFT finished it. No distortion of lower symmetry was looked for, except any that an order of spins or orbitals brings, so the crystal may be unstable against one.", "The values with spin–orbit coupling rest on a further run, with no atom moved. All the others leave it out. In our tests on six compounds, our DFT code and VASP differed by 0.01 eV per atom on average in the coupling's effect on the formation energy.", "The hull is built from a list of measured and predicted phases of these elements, in the same method. Most of those were relaxed by a learned potential and then loosely by DFT, which in a few left the potential's cell as it was.", "In our tests the cohesive energies of 22 transition metals missed by 0.4 eV per atom on average, and a compound carries its elements' errors in proportion.", "The states at the Fermi level are averaged over about 0.1 eV.", "A label such as Pt1 counts that element's sites, in the structure's order.", "The formation energy is relative to fcc Pt, rhombohedral Sb and trigonal Se.", "Our list of phases has no other structure of this formula, so none was compared."], "structure": {"cell": {"a": 7.684, "c": 5.052}, "sites": [["Pt", "1a", 0, 0, 0], ["Pt", "3e", 0.5, 0, 0], ["Sb", "2d", "1/3", "2/3", 0.3152], ["Se", "6i", 0.1722, 0.8278, 0.7588]], "relaxed_in": "r²SCAN", "before_relaxation": {"source": "a calculated one from the Alexandria database", "space_group": "P-3m1", "cell": {"a": 7.765, "c": 5.03}, "sites": [["Pt", "1a", 0, 0, 0], ["Pt", "3e", 0.5, 0, 0], ["Sb", "2d", "1/3", "2/3", 0.3175], ["Se", "6i", 0.1721, 0.8279, 0.7577]]}}, "values": {"formation_energy_eV_per_atom": -0.387, "energy_above_hull_meV_per_atom": 89, "cohesive_energy_eV_per_atom": 3.97, "band_gap_eV": 0.0, "states_at_fermi_level_per_eV_per_atom": 0.31, "unenhanced_sommerfeld_coefficient_mJ_per_K2_per_mol_of_atoms": 0.73, "density_g_per_cm3": 9.63, "volume_Å3_per_atom": 21.53, "magnetic_order": "none", "formation_energy_with_spin_orbit_eV_per_atom": -0.377, "band_gap_with_spin_orbit_eV": 0.0, "states_at_fermi_level_with_spin_orbit_per_eV_per_atom": 0.31, "dimensions_of_bonding": 3, "is_polar": false, "nearest_neighbours_Å": {"Pt–Se": 2.5, "Pt–Sb": 2.73}, "neighbours": {"Pt1": "6 Se at 2.60 Å [PtSe₆ octahedron, angles 80 to 100°]", "Pt2": "4 Se at 2.50 Å and 2 Sb at 2.73 Å", "Sb": "3 Pt at 2.73 Å and 3 Se at 3.10 Å [3 more Se at 3.54 Å]", "Se": "3 Pt (2 at 2.50 and 1 at 2.60 Å) and 1 Sb at 3.10 Å"}, "shortest_distances_of_other_pairs_Å": {"Pt–Pt": 3.84}, "lowest_mixture_of_other_formulas": [{"formula": "PtSe2", "space_group": "P-3m1", "share_of_atoms": 0.75, "formation_energy_eV_per_atom": -0.458, "structure_is_from": "the Materials Project"}, {"formula": "PtSb2", "space_group": "Pa-3", "share_of_atoms": 0.25, "formation_energy_eV_per_atom": -0.53, "structure_is_from": "the Materials Project"}], "energy_above_that_mixture_meV_per_atom": 89}, "notes_on_the_results": {"notes": ["Through its 6 Se, Pt1 shares edges with 6 Pt, and corners with 6 Sb. Through its 4 Se, Pt2 shares edges with 2 Pt and 2 Sb, and corners with 4 Pt (Pt–Se–Pt 100°). Through its 3 Se, Sb shares edges with 3 Pt, and corners with 3 Pt.", "No lower state came from starting with parallel spins."]}, "run_times": {"relaxation_and_ground_state": ["The learned potential PET-MAD, first guess at the structure, which DFT may not use (12 atoms): 10 s on 4 vCPUs (Intel Xeon).", "Our DFT code, r²SCAN single point, 4 runs (12 atoms): from 15 s (175 k-points, light settings) to 29 s (175 k-points, spin-polarised, light settings) on 4 vCPUs (Intel Xeon), summing to 87 s.", "Our DFT code, r²SCAN relaxation, 2 runs (12 atoms): 12 s (180 k-points, 6 steps) and 26 s (480 k-points, 5 steps) on 16 vCPUs (Intel Xeon).", "Our DFT code, r²SCAN single point with band energies (12 atoms, 200 k-points, bands at 132 k-points): 16 s on 16 vCPUs (Intel Xeon).", "Our DFT code, r²SCAN single point with density of states (12 atoms, 72 k-points, 576-point k-mesh for the density of states): 8 s on 16 vCPUs (Intel Xeon).", "Our DFT code, r²SCAN+SOC single point with density of states (12 atoms, 72 k-points, 576-point k-mesh for the density of states): 25 s on 16 vCPUs (Intel Xeon).", "Together these used 30 vCPU-minutes."]}}